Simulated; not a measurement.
{"formula": "CsBi4Te6", "space_group": "C2/m", "property": "Bader charges", "method": {"name": "r²SCAN+rVV10, with Bader's analysis of the density", "program": "our DFT code", "known_error": "In our tests on over 100 crystals, our DFT code's and VASP's mean charges of an element differed by 0.01 e in the median, and by about 0.3 e at most, in perchlorates, where our DFT code's match a calculation with all the electrons."}, "notes": ["Sites are numbered by element in the order of the structure's list, and are given only where an element's atoms differ by 0.05 e or more.", "A Bader charge is not an oxidation state: in a salt it's usually smaller, and in an alloy it also counts how the atoms share the space.", "Our own script averages the atoms' charges, and gives any maximum of the density on a bond between two like atoms of a non-metal or metalloid to those atoms.", "The values leave out spin–orbit coupling.", "The remaining notes are on the crystal's structure and ground state.", "Without spin–orbit coupling, the gap in r²SCAN+rVV10 of a compound of Pb, Bi or Po can be far wider than the real one, as it is in PbTe and Bi₂Te₃.", "With spin–orbit coupling a gap in r²SCAN+rVV10 is usually too narrow, so it needn't be nearer the real one than the gap without."], "structure": {"cell": {"a": 52.026, "b": 4.397, "c": 14.53, "beta": 101.23}, "sites": [["Cs", "4i", 0.0542, 0, 0.0111], ["Cs", "4i", 0.3129, 0, 0.9845], ["Bi", "4i", 0.0149, 0, 0.2931], ["Bi", "4i", 0.0404, 0, 0.6387], ["Bi", "4i", 0.1359, 0, 0.2515], ["Bi", "4i", 0.1634, 0, 0.5912], ["Bi", "4i", 0.2646, 0, 0.2431], ["Bi", "4i", 0.2873, 0, 0.5894], ["Bi", "4i", 0.3848, 0, 0.223], ["Bi", "4i", 0.4105, 0, 0.5605], ["Te", "4i", 0.0808, 0, 0.2882], ["Te", "4i", 0.1055, 0, 0.6006], ["Te", "4i", 0.1244, 0, 0.9186], ["Te", "4i", 0.2027, 0, 0.2576], ["Te", "4i", 0.2251, 0, 0.575], ["Te", "4i", 0.2393, 0, 0.8976], ["Te", "4i", 0.3242, 0, 0.2592], ["Te", "4i", 0.346, 0, 0.5721], ["Te", "4i", 0.3775, 0, 0.8881], ["Te", "4i", 0.4418, 0, 0.2182], ["Te", "4i", 0.4665, 0, 0.5345], ["Te", "4i", 0.4922, 0, 0.8523]], "relaxed_in": "r²SCAN+rVV10", "starting_structure": "a measured one from the Crystallography Open Database"}, "values": {"mean_charges_e": {"Cs": 0.79, "Bi": 0.71, "Te": -0.6}, "charges_of_unlike_sites_e": {"Bi1": 0.57, "Bi2": 0.55, "Bi3": 0.71, "Bi4": 0.79, "Bi5": 0.74, "Bi6": 0.82, "Bi7": 0.7, "Bi8": 0.77, "Te1": -0.53, "Te2": -0.61, "Te3": -0.59, "Te4": -0.66, "Te5": -0.66, "Te6": -0.59, "Te7": -0.57, "Te8": -0.65, "Te9": -0.58, "Te10": -0.5, "Te11": -0.59, "Te12": -0.7}, "mean_basin_volumes_Å3": {"Cs": 40.6, "Bi": 28.4, "Te": 42.3}}, "ground_state": {"method": "r²SCAN+rVV10", "program": "our DFT code", "energy_above_hull_meV_per_atom": 7, "magnetic_order": "none"}, "run_times": {"this_property": ["Our DFT code, r²SCAN+rVV10 single point with Bader charges (44 atoms, 40 k-points): 2.4 min on 16 vCPUs (Intel Xeon)."]}}